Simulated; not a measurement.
{"formula": "MoNiRh", "space_group": "Imm2", "property": "optical response and colour of a metal", "method": {"name": "r²SCAN", "program": "dft", "known_error": "In our tests on 21 metals, its reflectance near 633 nm missed the measured one by 4 percentage points in the median, but by 19 to 28 in copper, TiN and AuAl₂, and in an earlier test by 38 in VN."}, "notes": ["The spectrum is that of independent particles, without local fields or spin–orbit coupling. The free electrons' damping isn't calculated, but taken as 0.1 eV. The transitions between bands are smeared by 0.1 eV, and their lifetimes, which would smooth peaks and dips, are left out.", "A reflectance is a flat surface's at normal incidence, and the colour is that of its mirror reflection in daylight. They and ε are means over polarisations. The film is free-standing and has that mean ε, and the sunlight is AM1.5G. The sphere is far smaller than the wavelength, and a value for a range is a mean over photon energy. The dip is the lowest clear local minimum from 390 to 750 nm, and its place is only rough.", "The lowest plasmon is taken as the first energy at which ε₁ rises through zero with an ε₂ under 2, or under 5 if that zero is sharp. The strongest peak of energy loss can lie far higher. Over 8 eV ε₁ often grazes zero, so the plasmon can be many eV wide, and another zero could have counted. Its energy hasn't been tested against measurement."], "structure": {"cell": {"a": 2.683, "b": 3.719, "c": 7.939}, "sites": [["Mo", "2a", 0, 0, 0], ["Ni", "2a", 0, 0, 0.3366], ["Rh", "2a", 0, 0, 0.6724]], "relaxed_in": "r²SCAN", "starting_structure": "a calculated one from the Alexandria database"}, "values": {"unscreened_plasma_energy_of_free_electrons_eV": 5.98, "least_unscreened_plasma_energy_over_polarisations_eV": 4.31, "polarisation_of_plasmon_and_onset": "along a", "lowest_plasmon_eV": 12.01, "interband_onset_eV": null, "reflectance_percent": {"450 nm": 65, "550 nm": 64, "633 nm": 65, "650 nm": 66}, "permittivity_at_633_nm": {"ε1": -2.4, "ε2": 40}, "dip_in_reflectance": {"wavelength_nm": 580, "reflectance_percent": 63}, "interband_ε2": {"0.5 eV": 48, "0.75 eV": 58, "1 eV": 50, "1.25 eV": 43, "1.5 eV": 45, "2 eV": 38, "3 eV": 33, "5 eV": 10}, "plasmonic_quality_−ε1/ε2_at_633_nm": 0.06, "colour_CIELAB": {"L*": 84, "a*": 1, "b*": -1, "C*": 2}, "sunlight_absorbed_by_an_opaque_piece_percent": 33, "daylight_through_a_10_nm_film_percent": 10, "width_of_hyperbolic_range_eV": 0.0, "absorption_of_a_small_sphere_in_water_um2_per_um3": {"400 to 700 nm": 7.2, "700 to 1350 nm": 2.8}, "mean_interband_ε2_from_800_to_2500_nm": 49}, "ground_state": {"method": "r²SCAN", "program": "dft", "energy_above_hull_meV_per_atom": 19, "magnetic_order": "none"}, "notes_on_the_results": {"notes": ["The free electrons' plasma energy is 5.98 eV (7.5 along a, 5.6 along b and 4.3 along c). The plasmon is given for light polarised along a, where the crystal conducts best. With the transitions between bands, the lowest plasmon lies at 12.01 eV, where that polarisation's ε₁ rises through zero and ε₂, with the free electrons' part, is 1.7.", "Up to 8 eV, the mean ε₂ of the transitions between bands has a local peak of 58 at 0.7 eV. For light polarised along a, the ε₂ of the transitions between bands is already over 1 at 0.3 eV, the lowest energy that is looked at, so no onset is given. A clear window, in which it stays under 1 just above the plasmon, is looked for only where the plasmon lies under 5 eV.", "At 633 nm, depending on the polarisation, it reflects 65% along a, 64% along b and 67% along c, a contrast of 2 points by the unrounded values.", "The absorption of a small sphere of it in water has no strong, clear peak between 0.5 and 5 eV, but rises to 44 μm² per μm³ by 5 eV. The sphere's plasmon needs ε₁ near −3.5 and a small ε₂.", "From 0.48 eV to 1.94 eV, ε₁ is negative for one polarisation and positive for another, and that is the widest of several such stretches. But to count as hyperbolic it has to be larger in size than ε₂ in both, and no such range is 0.05 eV wide. Within that stretch it comes nearest at 1.08 eV, where ε is −29 + 53i along a, −5.0 + 51i along b and 27 + 45i along c."]}, "run_times": {"this_property": ["r²SCAN single point with independent-particle optics (3 atoms, 1,536 k-points, 768-point k-mesh for the optics, 55 bands, k·p interpolation between the k-points): 46 s on 4 vCPUs (AMD EPYC)."]}}